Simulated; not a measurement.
{"formula": "C2H10MgN8O4", "space_group": "P2_1/c", "property": "relaxed structure and formation energy", "method": {"name": "r²SCAN+rVV10", "program": "dft", "known_error": "On molecular and organic crystals with hydrogen in our tests, none with a Hubbard U, it put 14 formation energies 0.1 eV per atom below their measured enthalpies, and made volumes 5% too small, on average. Its competing phases and elements may have used any of our builds. Put on one zero, their energies agreed within 0.13 meV per atom in nine of ten, but about one magnetic run in fifty ended in another state."}, "notes": ["The hull is built from a list of measured and predicted phases of these elements, in the same method. Most of those were relaxed by a learned potential and then loosely by DFT, which in a few left the potential's cell as it was.", "The formation energy leaves out zero-point energy, which matters with so much hydrogen.", "The cohesive energy is relative to free atoms, and not to free molecules.", "An organic compound can lie far above the hull and still keep, since its bonds change only over high barriers.", "The groups are judged by their atoms' distances, and leave out bonds to metals.", "A label such as O1 counts that element's sites, in the structure's order.", "The formation energy is relative to hcp Mg, graphite, O₂ molecules, N₂ molecules and H₂ molecules.", "Our list of phases has no other structure of this formula, so none was compared.", "In a crystal of molecules, the gap in r²SCAN+rVV10 was typically 35 to 45% narrower than by G₀W₀ in our tests."], "values": {"formation_energy_eV_per_atom": -0.577, "energy_above_hull_meV_per_atom": 183, "cohesive_energy_eV_per_atom": 4.19, "band_gap_eV": 5.61, "gap_is_direct": true, "least_direct_gap_eV": 5.61, "density_g_per_cm3": 1.77, "volume_Å3_per_atom": 8.81, "magnetic_order": "none", "covalent_groups_of_non_metals_per_formula_unit": {"CHN4": 2, "H2O": 4}, "dimensions_of_bonding": 0, "is_polar": false, "nearest_neighbours_Å": {"O–H": 0.98, "C–H": 1.08, "N–N": 1.3, "C–N": 1.33, "Mg–O": 2.05}, "neighbours": {"Mg": "4 O (2 at 2.05 and 2 at 2.06 Å) and 2 N at 2.20 Å [MgO₄N₂ octahedron, angles 86 to 94°]", "C": "1 H at 1.08 Å and 2 N at 1.33 Å (N–C–N 111°)", "O1 and O2": "2 H at 0.98 to 0.99 Å (107 to 109° apart) and 1 Mg at 2.05 to 2.06 Å", "N1": "1 C at 1.33 Å, 1 N at 1.34 Å (C–N–N 105°) and 1 Mg at 2.20 Å", "N2": "1 C at 1.33 Å and 1 N at 1.34 Å (C–N–N 105°)", "N3 and N4": "2 N at 1.30 to 1.34 Å (109 to 110° apart)", "H1": "1 C at 1.08 Å", "H2, H3 and H4": "1 O at 0.98 to 0.99 Å, facing 1 N at 1.78 to 1.92 Å (O–H···N 167 to 170°)", "H5": "1 O at 0.99 Å, facing 1 N at 1.74 Å (O–H···N 165°)"}, "lowest_mixture_of_other_formulas": [{"formula": "NH3", "space_group": "P2_13", "share_of_atoms": 0.32, "formation_energy_eV_per_atom": -0.365, "structure_is_from": "the Materials Project"}, {"formula": "NH4CH2O2N", "space_group": "Ibam", "share_of_atoms": 0.22, "formation_energy_eV_per_atom": -0.731, "structure_is_from": "the Materials Project"}, {"formula": "MgCO3", "space_group": "R-3c", "share_of_atoms": 0.2, "formation_energy_eV_per_atom": -2.26, "structure_is_from": "the Materials Project"}, {"formula": "N2", "space_group": "P4_2/mnm", "share_of_atoms": 0.16, "formation_energy_eV_per_atom": -0.047, "structure_is_from": "the Materials Project"}, {"formula": "C3H6N6", "space_group": "P2_1/c", "share_of_atoms": 0.1, "formation_energy_eV_per_atom": -0.23}], "energy_above_that_mixture_meV_per_atom": 183}, "measured": ["Measured at 173 K: a = 5.757 Å, b = 11.638 Å, c = 6.963 Å and β = 99.78° (Liu et al., Acta Crystallographica E, 2010; COD 2227013). The relaxed volume is 4.2% smaller. In the measured cell, the relaxed fractional coordinates put every atom but H within 0.13 Å of its measured place, and every H within 0.27 Å. A measured place of H is often rough, above all where it was found with X-rays, which hardly see H and put it too near the atom that it is bonded to.", "Measured: volume 9.19 Å³/atom (173 K, diffraction)."], "structure": {"cell": {"a": 5.677, "b": 11.589, "c": 6.739, "beta": 96.77}, "sites": [["Mg", "2a", 0, 0, 0], ["C", "4e", 0.0774, 0.2214, 0.4842], ["O", "4e", 0.2259, 0.5447, 0.7494], ["O", "4e", 0.2303, 0.5486, 0.3023], ["N", "4e", 0.1632, 0.1728, 0.0186], ["N", "4e", 0.2452, 0.1421, 0.5297], ["N", "4e", 0.392, 0.1879, 0.0882], ["N", "4e", 0.4405, 0.2025, 0.5947], ["H", "4e", 0.1028, 0.7015, 0.0746], ["H", "4e", 0.2401, 0.013, 0.3565], ["H", "4e", 0.2519, 0.0117, 0.705], ["H", "4e", 0.3299, 0.6098, 0.796], ["H", "4e", 0.3841, 0.5881, 0.3403]], "relaxed_in": "r²SCAN+rVV10", "before_relaxation": {"source": "a measured one from the Crystallography Open Database", "space_group": "P2_1/c", "cell": {"a": 5.757, "b": 11.638, "c": 6.963, "beta": 99.78}, "sites": [["Mg", "2a", 0, 0, 0], ["C", "4e", 0.0683, 0.2217, 0.4901], ["O", "4e", 0.2258, 0.542, 0.7506], ["O", "4e", 0.2317, 0.5454, 0.3199], ["N", "4e", 0.1554, 0.1737, 0.0223], ["N", "4e", 0.2331, 0.1413, 0.5322], ["N", "4e", 0.3863, 0.1897, 0.0878], ["N", "4e", 0.4328, 0.2007, 0.5938], ["H", "4e", 0.093, 0.7058, 0.0575], ["H", "4e", 0.229, 0.0055, 0.341], ["H", "4e", 0.244, 0.0042, 0.74], ["H", "4e", 0.319, 0.594, 0.793], ["H", "4e", 0.364, 0.583, 0.35]]}}, "notes_on_the_results": {"notes": ["DFT reaches this structure both by itself and after a learned potential has taken the relaxation's first steps. No distortion of lower symmetry was looked for, except any that an order of spins or orbitals brings, so the crystal may be unstable against one.", "The strongest bonds, judged by their lengths, form separate MgC₂O₄N₈H₁₀ groups, and the shortest contact between those is N–H at 1.74 Å. Between atoms other than H it is O–N at 2.72 Å.", "The relaxed crystal is itself among the listed phases, and the Materials Project or the COD lists a sample in its space group.", "No moments survive from a start with parallel spins.", "The band gap is direct, at a point near k = (0.29, 0, 0). The valence bands are as high at a point near k = (0.38, 0, 0), to within 0.01 eV. The conduction bands are as low at Γ, to within 0.01 eV. Here k is in the reciprocal axes of the conventional cell."]}, "run_times": {"relaxation_and_ground_state": ["The learned potential PET-MAD, first guess at the structure, which DFT may not use (50 atoms): 21 s on 4 vCPUs (Intel Xeon).", "r²SCAN+rVV10 single point, 2 runs (50 atoms, 24 k-points, spin-polarised): 11 to 15 s each on 16 vCPUs (Intel Xeon).", "r²SCAN+rVV10 relaxation, 4 runs (50 atoms): from 16 s (20 k-points, 9 steps) to 35 s (24 k-points, 12 steps) on 16 vCPUs (Intel Xeon), summing to 95 s.", "r²SCAN+rVV10 single point with band energies, 2 runs (50 atoms, 24 k-points): 15 s (bands at 30 k-points) and 33 s (bands at 81 k-points) on 16 vCPUs (Intel Xeon).", "Together these used 46 vCPU-minutes."]}}